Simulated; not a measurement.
{"formula": "BaZrO3", "space_group": "Pm-3m", "property": "the elastic constants, and the bulk, shear and Young's moduli", "method": {"name": "small strains, starting from the crystal as relaxed in RPBE", "program": "our DFT code", "run_in": "RPBE", "as_run": ["Our DFT code strained the relaxed crystal, in RPBE."], "in_general": "The cell is strained slightly along each independent direction, its atoms are relaxed, and the elastic constants are read from the stresses, in the ground state's own method and magnetic order. The moduli are Hill's means for a dense polycrystal at 0 K. They say how a perfect crystal gives at first, and nothing of when it yields or breaks. Our DFT code, VASP or ABINIT gives the forces and stresses, and our own scripts fit the constants to them. Outside our DFT code they also relax the atoms, and they correct VASP's stress for its cutoff."}, "notes": ["Our DFT code strained the relaxed crystal, in RPBE."], "values": {"bulk_modulus_in_GPa": 139, "shear_modulus_in_GPa": 87, "Young's_modulus_in_GPa": 215}, "structure": {"cell": {"a": 4.261}, "sites": [["Ba", "1a", 0, 0, 0], ["Zr", "1b", 0.5, 0.5, 0.5], ["O", "3c", 0, 0.5, 0.5]], "relaxed_in": "RPBE", "starting_structure": "a measured one from the Crystallography Open Database"}, "notes_on_the_results": {"notes": ["Elastic constants in GPa (atoms relaxed under strains of about 1%): C₁₁ = 266, C₁₂ = 74.8, C₄₄ = 81.5.", "A polycrystal, by Hill's mean: bulk modulus 139 GPa, shear modulus 86.8 GPa, Young's modulus 215 GPa, Poisson's ratio 0.24."]}, "run_times": {"this_calculation": ["Our DFT code, RPBE relaxation in a fixed cell for the elastic constants, 2 runs (5 atoms, 256 k-points, 1 step): 3 s each on 4 vCPUs (Intel Xeon)."]}}